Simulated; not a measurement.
{"step": "Co(cyclo[CCHCHCHCH])(CO)2* → Co(CO)2* + cyclo[CCHCHCHCH]*", "face": "CoSi₂(110)", "about": "Part of a network of reactions for the thermal atomic layer deposition of CoSi2 on itself. The slab was cut from the crystal at rev-vdW-DF2's lattice (a = 5.349 Å), and is 7.6 Å thick, with its lowest 60% of atoms held and Co and Si outermost. In rev-vdW-DF2 its surface energy is 16% above that of the lowest face that was tried, (111), at chemical potentials midway between those of the film's equilibria with its two neighbouring solids. In rev-vdW-DF2's tests of this slab with Cl, CO and an adatom, a finer k-mesh than the energies' moved an energy of adsorption by up to 0.03 eV (1.8%), a wider cell (where the site was the same) by 0.02 eV (1.3%), and more held layers by 0.03 eV (1.8%), where the percentages are of those energies' mean size.", "method": "Plane-wave PAW DFT in our DFT code. rev-vdW-DF2 made the structures and vibrations, from starts that learned potentials proposed, and r²SCAN+rVV10, optB88-vdW and RPBE are single points on those structures. optB88-vdW is close kin to rev-vdW-DF2, so their agreement shows little, and RPBE has no dispersion, so it binds large fragments too weakly. A star marks what is adsorbed. Each fragment is alone in its cell on a clean face, where a film that grows is crowded and rough. Energies are electronic, with no zero-point energy unless they say so. The slab is Co40Si80, with its lowest 72 atoms held, in a cell of 1.62 nm² by 25 Å, with a dipole correction. Its k-mesh is 2×2 shifted for structures and 2×2 shifted for energies, which are extrapolated from a Gaussian smearing of 0.2 eV. Each energy had a search for lower electronic states. rev-vdW-DF2's also tested for a magnet, and the other methods have spin only where it found one. Wavenumbers are with the slab held still, so by the reduced mass the stretch of a bond to one of its atoms is too low, by up to about half where that atom is much the lighter. Reactants and products are each at their lowest found, and apart, from runs that aren't among those timed here. Atoms count as bonded within 1.22 times the sum of their covalent radii plus 0.1 Å, and hollows of different stacking aren't told apart.", "search": "The learned potential PET-MAD began 32 scans, and refined the lowest, which it also tried at 24 other places. Another learned potential climbed from 32 copies of the lowest tops. DFT tried 3 of the lowest paths, and a lower one may exist. Moves between sites and conformers are taken to be faster than the step. One calculator jumped between all these structures, which is the likely cause of any warning on its trajectory's energy.", "known_errors": ["Against 15 barriers of small molecules on Ru, Rh, Ir and NiAl, derived from measurements (three are those of functionals that match molecular beams, one of them RPBE), the mean absolute error was 0.41 eV (46% of the mean size) in rev-vdW-DF2, 0.50 (55%) in r²SCAN+rVV10, 0.35 (39%) in optB88-vdW and 0.16 (18%) in RPBE. On average rev-vdW-DF2 put the 7 from the gas 0.56 eV (77%) too low, the 5 splittings on the surface 0.29 eV (31%) too low and the 3 recombinations 0.28 eV (22%) too high. In rev-vdW-DF2, 29 differences between them of over 0.2 eV (0.87 on average) were 58% off, and 86% had the right sign. So rev-vdW-DF2 missed our pass mark (0.2 eV and 25%, with differences under 50% off and 85% right in sign). RPBE met it. Trends between faces are barely tested. No measured case had a halogen, a precursor or a large ligand, or was on Mo or a silicide.", "In all 26 whole reactions that were checked against tabulated enthalpies (of metal halides, carbonyls and RuO₄), all four methods put the way from the gaseous precursor to the film too far uphill, by a mean 1.6 to 1.9 eV a molecule (47% to 57% of the mean size). Their spread doesn't show this error, and how it's shared among the steps is unknown.", "A random 162 steps were searched again on PET-MAD alone, about three times as hard and from another seed. In rev-vdW-DF2 its top was over 0.1 eV lower (about 14% of a typical barrier) in 24, and that much higher in 11. Only 10 of the lower ones were converged saddles that lead to the products, and those were at most 0.5 eV lower.", "As a test of the program alone, VASP made r²SCAN+rVV10 single points on the same structures for 1099 steps of smaller fragments without spin. Its barriers differed from our DFT code's by a mean 0.004 eV (0.6% of their mean size), and by at most 0.03."], "outcome": "The top is a saddle that was converged on DFT's forces, with a negative curvature along its mode. DFT relaxations from its two sides gave the structures before and after it. Those could stop at 0.05 eV/Å, so either may be a shelf and no true minimum.", "top_above_the_reactants_eV": {"rev-vdW-DF2": 0.85, "r²SCAN+rVV10": 0.89, "optB88-vdW": 0.75, "RPBE": 0.59, "range": "0.30 eV, 39% of their mean size (0.14 eV without RPBE)"}, "reaction_energy_eV": {"rev-vdW-DF2": 0.25, "r²SCAN+rVV10": 0.22, "optB88-vdW": 0.23, "RPBE": 0.0, "range": "0.25 eV, 143% of their mean size (0.03 eV without RPBE)", "signs": "too near zero to tell"}, "rates": {"about": "By transition-state theory, at kT/h over the highest in free energy of the top and the two sides, with no tunnelling, diffusion or count of equivalent paths. Where two fragments meet, a constant is per site, and is to be multiplied by both coverages. The adsorbate's atoms vibrate harmonically on a rigid slab, with imaginary modes and those under 50 cm⁻¹ raised to that, which understates the entropy of what is loosely bound.", "°C": [200, 300, 400], "forward": {"rev-vdW-DF2_zero_point_change_to_the_top_eV": -0.04, "rev-vdW-DF2_prefactor_over_the_top_at_300_°C_per_s": "1.2e+14", "log10_rate_constant_per_s": {"rev-vdW-DF2": [5.4, 6.9, 8.1], "r²SCAN+rVV10": [4.9, 6.6, 7.7], "optB88-vdW": [6.4, 7.8, 8.8], "RPBE": [8.1, 9.2, 10.0], "range": [3.2, 2.6, 2.3], "range_without_RPBE": [1.5, 1.2, 1.1]}}, "backward": {"rev-vdW-DF2_zero_point_change_to_the_top_eV": -0.01, "rev-vdW-DF2_prefactor_over_the_top_at_300_°C_per_s": "7.0e+12", "log10_rate_constant_per_s": {"rev-vdW-DF2": [6.5, 7.7, 8.5], "r²SCAN+rVV10": [5.7, 7.0, 7.9], "optB88-vdW": [7.4, 8.4, 9.1], "RPBE": [6.6, 7.7, 8.5], "range": [1.7, 1.4, 1.2], "range_without_RPBE": [1.7, 1.4, 1.2]}}}, "in_rev-vdW-DF2": {"apart": {"Co(cyclo[CCHCHCHCH])(CO)2*": "Co to 2 Co and 1 Si; C to 1 Si; C to 1 Co (×2)", "Co(CO)2*": "Co to 2 Co and 2 Si", "cyclo[CCHCHCHCH]*": "C to 1 Co and 1 Si; C to 1 Co; C to 1 Si"}, "along_the_path": {"before": {"eV_against_the_top_on_the_structures_mesh": -0.22, "parting_Co1–C5_Å": 2.35, "bonded": "Co to 2 Co and 2 Si; C to 2 Si; C to 1 Si"}, "top": {"eV_against_the_top_on_the_structures_mesh": 0.0, "parting_Co1–C5_Å": 3.38, "bonded": "Co to 2 Co and 2 Si; C to 2 Si"}, "after": {"eV_against_the_top_on_the_structures_mesh": -0.3, "parting_Co1–C5_Å": 5.12, "bonded": "Co to 2 Co and 2 Si; C to 2 Si"}}, "at_the_top": {"bonds_to_the_slab_Å": {"Co1–Si(s)": [2.17, 2.31], "Co1–Co(s)": [2.47, 2.58], "C2–Si(s)": [1.92, 2.01]}, "own_bonds_Å": {"C2–C3": 1.48, "C3–C5": 1.38, "C5–C7": 1.43, "C2–C9": 1.46, "C7–C9": 1.38, "Co1–C11": 1.77, "C11–O12": 1.16, "Co1–C13": 1.77, "C13–O14": 1.16}, "bader_charge_e": -1.48, "bader_charges_e": {"Co1": 0.12, "C2": -1.12, "C3": -0.08, "C5": -0.03, "C7": -0.02, "C9": -0.05, "C11": 0.88, "O12": -1.11, "C13": 0.88, "O14": -1.11}, "work_function_eV": {"clean": 5.1, "with_it": 5.05}, "d_band_centre_of_the_bonded_atoms_when_clean_eV": -1.15, "largest_move_of_a_slab_atom_Å": 0.22, "wavenumbers_cm-1": "66i 41 56 58 79 89 115 130 168 205 209 227 258 350 393 431 479 518 529 554 616 699 727 807 828 864 897 981 1032 1052 1108 1118 1261 1346 1384 1475 1962 1984 3104 3114 3131 3138", "structure_Å": "Co1 0.00 0.00 1.69; C2 2.40 -2.01 1.48; C3 2.67 -0.92 2.45; H4 3.13 0.03 2.19; C5 2.33 -1.36 3.72; H6 2.41 -0.77 4.63; C7 1.87 -2.71 3.63; H8 1.53 -3.31 4.47; C9 1.88 -3.10 2.31; H10 1.55 -4.06 1.93; C11 -0.99 -1.04 2.72; O12 -1.63 -1.67 3.45; C13 0.38 1.45 2.62; O14 0.59 2.36 3.30; Co(s) 1.19 1.36 0.01; Co(s) -1.03 -1.70 0.05; Si(s) 1.24 -1.12 0.09; Si(s) -1.10 0.65 -0.07; Si(s) 3.48 -2.53 -0.01"}}, "notes": ["Whatever has over nine atoms other than H is in a wider cell than the rest. Each energy is taken against its own cell's clean slab."], "run_times": ["a search for a fragment's poses with the learned potential PET-MAD (134 atoms): 1,749 s on 16 vCPUs (AMD EPYC).", "a search for a step's saddles with the learned potential PET-MAD (134 atoms): 4,605 s on 16 vCPUs (Intel Xeon).", "rev-vdW-DF2 search for a saddle and its ends in our DFT code, with the learned potential PET-MAD choosing the steps (134 atoms): 4,732 s on 16 vCPUs (Intel Xeon).", "rev-vdW-DF2 relaxation of a slab in our DFT code (120 atoms): 55 s on 16 vCPUs (AMD EPYC).", "rev-vdW-DF2 single point on a slab in our DFT code, with a search for lower electronic states, 3 runs (120 to 134 atoms): 35 to 655 s each on 16 vCPUs (AMD EPYC, Intel Xeon).", "r²SCAN+rVV10 single point on a slab in our DFT code, with a search for lower electronic states, 2 runs (120 to 134 atoms): 253 to 339 s each on 16 vCPUs (Intel Xeon).", "optB88-vdW single point on a slab in our DFT code, with a search for lower electronic states, 2 runs (120 to 134 atoms): 44 to 189 s each on 16 vCPUs (AMD EPYC, Intel Xeon).", "RPBE single point on a slab in our DFT code, with a search for lower electronic states, 2 runs (120 to 134 atoms): 37 to 92 s each on 16 vCPUs (AMD EPYC, Intel Xeon).", "searches for saddles and their ends with a learned potential, and not DFT (134 atoms): 37 s on one shared H100.", "rev-vdW-DF2 force constants of an adsorbate by finite differences in our DFT code, 3 runs (134 atoms): 579 to 2,279 s each on 16 vCPUs (AMD EPYC, Intel Xeon)."]}